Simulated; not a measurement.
{"formula": "MgAu3In", "space_group": "Cm", "property": "optical response and colour of a metal", "method": {"name": "r²SCAN", "program": "dft", "known_error": "In our tests on 21 metals, its reflectance near 633 nm missed the measured one by 4 percentage points in the median, but by 19 to 28 in copper, TiN and AuAl₂, and in an earlier test by 38 in VN."}, "notes": ["The spectrum is that of independent particles, without local fields or spin–orbit coupling. The free electrons' damping isn't calculated, but taken as 0.1 eV. The transitions between bands are smeared by 0.1 eV, and their lifetimes, which would smooth peaks and dips, are left out.", "A reflectance is a flat surface's at normal incidence, and the colour is that of its mirror reflection in daylight. They and ε are means over polarisations. The film is free-standing and has that mean ε, and the sunlight is AM1.5G. The sphere is far smaller than the wavelength, and a value for a range is a mean over photon energy.", "r²SCAN puts the filled d bands of Au too high, so any transitions from them begin too low, in a true metal by some tenths of an eV.", "The lowest plasmon is taken as the first energy at which ε₁ rises through zero with an ε₂ under 2, or under 5 if that zero is sharp."], "values": {"unscreened_plasma_energy_of_free_electrons_eV": 6.53, "least_unscreened_plasma_energy_over_polarisations_eV": 6.1, "polarisation_of_plasmon_and_onset": "in the direction in which the crystal conducts best", "lowest_plasmon_eV": null, "interband_onset_eV": null, "reflectance_percent": {"450 nm": 73, "550 nm": 76, "633 nm": 77, "650 nm": 76}, "permittivity_at_633_nm": {"ε1": -23, "ε2": 24}, "interband_ε2": {"0.5 eV": 41, "0.75 eV": 58, "1 eV": 54, "1.25 eV": 49, "1.5 eV": 40, "2 eV": 22, "3 eV": 7.3, "5 eV": 3.9}, "plasmonic_quality_−ε1/ε2_at_633_nm": 0.98, "colour_CIELAB": {"L*": 90, "a*": -1, "b*": 2, "C*": 3}, "sunlight_absorbed_by_an_opaque_piece_percent": 24, "daylight_through_a_10_nm_film_percent": 19, "width_of_hyperbolic_range_eV": 0.0, "absorption_of_a_small_sphere_in_water_um2_per_um3": {"400 to 700 nm": 13, "700 to 1350 nm": 2.7}, "mean_interband_ε2_from_800_to_2500_nm": 51}, "structure": {"cell": {"a": 9.358, "b": 3.968, "c": 6.705, "beta": 132.49}, "sites": [["Mg", "2a", 0, 0, 0], ["Au", "2a", 0.2268, 0, 0.8553], ["Au", "2a", 0.3805, 0, 0.6021], ["Au", "2a", 0.7751, 0, 0.2013], ["In", "2a", 0.5906, 0, 0.4366]], "relaxed_in": "r²SCAN", "starting_structure": "a calculated one from the Alexandria database"}, "ground_state": {"method": "r²SCAN", "program": "dft", "energy_above_hull_meV_per_atom": 54, "magnetic_order": "none"}, "notes_on_the_results": {"notes": ["The free electrons' plasma energy is 6.53 eV (7.3 at 54° from a, 6.2 at 11° from c and 6.1 along b). The plasmon is given for light polarised in the direction in which the crystal conducts best. That polarisation's ε₁ first rises through zero at 9.32 eV, but with an ε₂ of 2.2 that is too damped to count as a plasmon. With such a loss a zero counts only if its width is under a fifth of its energy, and this one's width is more than that energy. That polarisation has no plasmon up to 22 eV.", "Up to 8 eV, the mean ε₂ of the transitions between bands has a local peak of 58 at 0.8 eV. For light polarised in the direction in which the crystal conducts best, the ε₂ of the transitions between bands is already over 1 at 0.3 eV, the lowest energy that is looked at, so no onset is given.", "At 633 nm, depending on the polarisation, the reflectance runs from 75 to 79%, a contrast of 4 points.", "The absorption of a small sphere of it in water has no strong, clear peak between 0.5 and 5 eV, but rises to 105 μm² per μm³ by 5 eV. The sphere's plasmon needs ε₁ near −3.5 and a small ε₂.", "From 0.74 eV to 1.07 eV, ε₁ is negative for one polarisation and positive for another. But to count as hyperbolic it has to be larger in size than ε₂ in both, and no such range is 0.05 eV wide. Within that stretch it comes nearest at 0.83 eV, where ε is −64 + 56i at 18° from a and 9.6 + 61i along b."]}, "run_times": {"this_property": ["r²SCAN single point with independent-particle optics (5 atoms, 672 k-points, 336-point k-mesh for the optics, 69 bands, k·p interpolation between the k-points): 2.6 min on 4 vCPUs (Intel Xeon)."]}}